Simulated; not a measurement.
{"formula": "Zr3Cu3C", "space_group": "Fd-3m", "property": "electric field gradients and quadrupole couplings", "method": {"name": "r²SCAN", "program": "dft", "known_error": "In our tests on 74 crystals, 83 quadrupole couplings of various elements lay typically 10% from the measured ones, and within 25% four times in five, though small ones can be far off."}, "caution": "Some of these results are doubtful; see the notes after them.", "structure": {"origin_choice": 2, "cell": {"a": 11.951}, "sites": [["Zr", "48f", 0.43, 0.125, 0.125], ["Cu", "16c", 0, 0, 0], ["Cu", "32e", 0.2034, 0.2034, 0.2034], ["C", "16d", 0.5, 0.5, 0.5]], "relaxed_in": "r²SCAN", "starting_structure": "a calculated one from the Alexandria database"}, "values": {"sites": null}, "ground_state": {"method": "r²SCAN", "program": "dft", "energy_above_hull_meV_per_atom": 31, "magnetic_order": "none"}, "notes_on_the_results": {"notes": ["The gradients are for atoms at rest. Vzz is the tensor's principal value of largest size, in 10²¹ V/m², and η its asymmetry. C_Q is the size of eQVzz/h, for ⁶³Cu, which has spin 3/2 and Q = −220 mb (Stone, IAEA, INDC(NDS)-0833, 2021). A site's number counts its element's sites in the structure's order. None is given as a value, since a gradient at Cu didn't settle.", "At Cu1, Vzz = −1.70 along ⟨111⟩ and η = 0, so ⁶³Cu has C_Q = 9.04 MHz and its NQR line at 4.52 MHz.", "The gradient at Cu2 didn't settle, since its Vzz of about −0.21 changes by 0.07 on a coarser mesh of k-points.", "By Löwdin's projections, Cu1's d orbitals hold 9.71 electrons, and dxy + dx²−y² − (dxz + dyz)/2 − dz² is −0.04, with z along the axis of Vzz. These counts move charge from anions to cations, so they compare only between sites with like neighbours, and to about 0.03 electron. A positive imbalance makes Vzz more positive, but uneven p orbitals, which aren't counted, often outweigh it.", "Vzz at other sites: Zr −14.3, C +0.14.", "At another element's site that isn't called unsure, a coarser mesh of k-points may change the gradient by up to a quarter, or by 0.04 × 10²¹ V/m² where it is small."]}, "run_times": {"this_property": ["r²SCAN single point with electric field gradients (28 atoms, 6×6×6 k-mesh): 20 s on 16 vCPUs (Intel Xeon).", "r²SCAN single point with electric field gradients (28 atoms, 5×5×5 k-mesh): 45 s on 4 vCPUs (Intel Xeon).", "r²SCAN single point (28 atoms, 6×6×6 k-mesh): 25 s on 16 vCPUs (Intel Xeon).", "Together these used 15 vCPU-minutes."]}}